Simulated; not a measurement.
{"material": "amorphous LaYO₃ on InGaAs₂", "family": "amorphous insulators on silicon, germanium and other cubic channels", "design": {"channel": "InGaAs2", "host": "La", "guest": "Y", "share": 0.5, "nitrogen": 0}, "what": "one cell of amorphous LaYO₃", "formula": "La19Y19O57", "method": "Quenched from the melt with the learned potential PET-MAD, which also gave the vibrations, and relaxed with its cell in r²SCAN (our DFT code). The gap with vibrations is from one snapshot, so its difference from the gap at rest is noisy. A gap is at Γ. It passes over one filled level for every 20 anions, and up to as many empty ones that are spread over fewer than ten atoms. The optical permittivity is from r²SCAN in VASP.", "check_against_measurements": {"summary": "This method failed its check, against internal photoemission from one group on 12 channels and photoemission from seven groups on silicon. Between channels, a change in the insulator's conduction edge over the channel's valence edge was 0.68 eV off (root mean square), where 0.5 was allowed and predicting no change gives 0.70. A change of insulator was 0.69 eV off for electrons, against 0.64, and 0.87 for holes, against 0.92. Without silica, both were about twice as far off as predicting no change. Against internal photoemission, the conduction edges of insulators other than silica lay 0.5 eV too low on silicon, on average, and 0.5 eV too high on germanium. Barriers for holes were 0.7 eV too high on average, and Al₂O₃'s and HfO₂'s on silicon 0.9 to 2.3 eV too high. Nine of the alloy channels weren't compared, SiGe among them. The channel's gap, which the barrier for electrons subtracts, is unchecked, as are the density, the permittivity and the bonds.", "properties": {}}, "caveats": ["By our own rule, a cell is partly crystallised if its cations' strongest Bragg peak is over half a perfect crystal's. Glassy ones have 0.15 to 0.4 of it, and some lie between.", "The hybrid's gaps of these glasses can miss those of real films by about 2 eV either way. Silica's is 9.9 eV against a measured 8.9 (Afanas'ev and Stesmans, 2000)."], "quench_ps": 14.1, "partly_crystallised": false, "density_g_cm3": 5.525, "optical_permittivity_zz": 3.836, "gap_ev": {"r2scan": 3.87, "hse06": 4.868, "dielectric_dependent_pbe0": 5.695, "dielectric_dependent_pbe0_with_vibrations": 5.701}, "cations": {"La": {"anions_around": 6.263, "median_bond_angstrom": 2.457}, "Y": {"anions_around": 5.947, "median_bond_angstrom": 2.292}}, "largest_force_left_ev_angstrom": 0.039, "structure_from_learned_potential": {"lattice_angstrom": [[11.637, 0.0, 0.0], [0.0, 11.637, 0.0], [0.0, 0.0, 11.637]], "sites_fractional": [["Y", 0.6332, 0.5986, 0.7824], ["La", 0.146, 0.9821, 0.264], ["O", 0.3665, 0.6067, 0.1425], ["La", 0.4305, 0.4621, 0.017], ["O", 0.7965, 0.7355, 0.0779], ["O", 0.947, 0.9223, 0.2619], ["O", 0.9528, 0.3946, 0.5018], ["La", 0.6519, 0.6384, 0.1599], ["O", 0.0071, 0.0781, 0.0453], ["Y", 0.3493, 0.9673, 0.8238], ["O", 0.756, 0.9749, 0.8675], ["O", 0.936, 0.7193, 0.3923], ["La", 0.2164, 0.4948, 0.2688], ["O", 0.7769, 0.2179, 0.8031], ["O", 0.741, 0.943, 0.6064], ["O", 0.481, 0.8232, 0.4382], ["O", 0.4864, 0.9117, 0.9397], ["O", 0.5906, 0.3232, 0.0634], ["O", 0.4809, 0.0914, 0.4279], ["Y", 0.8962, 0.9158, 0.4439], ["La", 0.4178, 0.2388, 0.6914], ["O", 0.3752, 0.1363, 0.171], ["Y", 0.106, 0.0469, 0.6266], ["O", 0.1925, 0.5988, 0.6133], ["Y", 0.9991, 0.2753, 0.3525], ["O", 0.5575, 0.6603, 0.963], ["Y", 0.8944, 0.6224, 0.91], ["O", 0.17, 0.6897, 0.3021], ["O", 0.5369, 0.1882, 0.8569], ["Y", 0.638, 0.778, 0.5024], ["La", 0.803, 0.3163, 0.6148], ["Y", 0.6488, 0.0696, 0.7466], ["Y", 0.6668, 0.3258, 0.2503], ["Y", 0.6685, 0.8485, 0.9697], ["O", 0.8659, 0.2624, 0.2083], ["O", 0.2637, 0.1509, 0.5796], ["O", 0.7584, 0.7318, 0.818], ["La", 0.8336, 0.0628, 0.1816], ["O", 0.7051, 0.9166, 0.3767], ["O", 0.3018, 0.5947, 0.8887], ["O", 0.9792, 0.823, 0.6087], ["La", 0.5288, 0.9616, 0.2673], ["La", 0.5249, 0.1273, 0.0429], ["Y", 0.5295, 0.4934, 0.4482], ["O", 0.2337, 0.08, 0.9151], ["O", 0.368, 0.5778, 0.4014], ["O", 0.6385, 0.1962, 0.608], ["La", 0.9571, 0.1789, 0.862], ["O", 0.7694, 0.4903, 0.2161], ["O", 0.8726, 0.1162, 0.423], ["O", 0.012, 0.0042, 0.7862], ["O", 0.3196, 0.9155, 0.32], ["O", 0.6561, 0.6362, 0.3791], ["Y", 0.1488, 0.4689, 0.922], ["Y", 0.6802, 0.0959, 0.4564], ["Y", 0.9159, 0.4175, 0.1063], ["O", 0.018, 0.2208, 0.67], ["O", 0.2564, 0.3927, 0.0756], ["O", 0.9914, 0.7892, 0.884], ["O", 0.4683, 0.0233, 0.6869], ["O", 0.4861, 0.3742, 0.3025], ["La", 0.3548, 0.2339, 0.3592], ["Y", 0.6726, 0.3492, 0.8849], ["La", 0.144, 0.7245, 0.773], ["La", 0.3683, 0.5402, 0.693], ["Y", 0.3692, 0.7289, 0.3001], ["O", 0.4245, 0.3895, 0.5707], ["O", 0.5509, 0.6366, 0.6203], ["O", 0.1889, 0.354, 0.4146], ["O", 0.5049, 0.7892, 0.1704], ["O", 0.2533, 0.8297, 0.9045], ["O", 0.7034, 0.3876, 0.435], ["O", 0.6535, 0.1424, 0.2699], ["O", 0.6626, 0.9886, 0.099], ["La", 0.9931, 0.7312, 0.1826], ["La", 0.1879, 0.2031, 0.0694], ["La", 0.1143, 0.7372, 0.4877], ["Y", 0.3902, 0.7448, 0.0062], ["O", 0.5143, 0.4492, 0.8304], ["O", 0.2573, 0.3781, 0.7694], ["O", 0.2346, 0.9004, 0.6732], ["O", 0.0389, 0.3238, 0.9803], ["O", 0.0344, 0.5538, 0.8023], ["O", 0.789, 0.4738, 0.9713], ["La", 0.3615, 0.962, 0.5231], ["La", 0.1315, 0.3773, 0.605], ["O", 0.7407, 0.4574, 0.7317], ["La", 0.8478, 0.5333, 0.3941], ["O", 0.1394, 0.1836, 0.2632], ["Y", 0.8687, 0.8752, 0.7515], ["Y", 0.0957, 0.9365, 0.9556], ["O", 0.0103, 0.4538, 0.2706], ["O", 0.1292, 0.8509, 0.1169], ["O", 0.0227, 0.5708, 0.0471], ["O", 0.0975, 0.9545, 0.4588]]}, "structure_after_r2scan": {"lattice_angstrom": [[11.246, 0.046, 0.139], [0.046, 11.859, -0.602], [0.139, -0.602, 11.842]], "sites_fractional": [["Y", 0.6325, 0.5906, 0.7846], ["La", 0.1548, 0.9844, 0.2678], ["O", 0.3907, 0.6051, 0.1504], ["La", 0.4195, 0.4615, 0.0159], ["O", 0.7933, 0.7394, 0.062], ["O", 0.9599, 0.9289, 0.2479], ["O", 0.9506, 0.4119, 0.5169], ["La", 0.6531, 0.6379, 0.131], ["O", 0.0047, 0.0668, 0.0399], ["Y", 0.3689, 0.9558, 0.8123], ["O", 0.7553, 0.9709, 0.8516], ["O", 0.9322, 0.7395, 0.3736], ["La", 0.2366, 0.4979, 0.2832], ["O", 0.7649, 0.2105, 0.8082], ["O", 0.7659, 0.9043, 0.5949], ["O", 0.5211, 0.8392, 0.4168], ["O", 0.4798, 0.9092, 0.9501], ["O", 0.5782, 0.3192, 0.0466], ["O", 0.4764, 0.1101, 0.4162], ["Y", 0.8757, 0.9179, 0.4253], ["La", 0.425, 0.2579, 0.6977], ["O", 0.3601, 0.1177, 0.1651], ["Y", 0.1129, 0.0539, 0.6335], ["O", 0.2038, 0.5781, 0.6069], ["Y", 0.9937, 0.2953, 0.3538], ["O", 0.5506, 0.6637, 0.9496], ["Y", 0.8864, 0.6128, 0.9063], ["O", 0.1761, 0.6872, 0.2936], ["O", 0.4943, 0.1232, 0.8299], ["Y", 0.6123, 0.7811, 0.558], ["La", 0.8295, 0.3028, 0.6268], ["Y", 0.6547, 0.0519, 0.7265], ["Y", 0.6503, 0.3474, 0.2317], ["Y", 0.6681, 0.8485, 0.9585], ["O", 0.8535, 0.2764, 0.2025], ["O", 0.277, 0.1477, 0.6011], ["O", 0.7566, 0.7255, 0.8094], ["La", 0.8383, 0.0735, 0.1801], ["O", 0.7291, 0.9979, 0.3438], ["O", 0.2915, 0.5858, 0.9182], ["O", 0.9975, 0.7506, 0.6238], ["La", 0.5495, 0.9696, 0.2612], ["La", 0.5194, 0.1175, 0.034], ["Y", 0.5217, 0.4997, 0.4615], ["O", 0.2352, 0.064, 0.9171], ["O", 0.3751, 0.605, 0.4075], ["O", 0.6324, 0.1876, 0.6121], ["La", 0.9427, 0.1551, 0.8705], ["O", 0.7607, 0.5125, 0.2343], ["O", 0.8678, 0.1831, 0.4419], ["O", 0.0186, 0.9866, 0.7802], ["O", 0.2904, 0.8948, 0.3695], ["O", 0.6707, 0.6278, 0.4551], ["Y", 0.1396, 0.4555, 0.9262], ["Y", 0.6694, 0.1761, 0.4279], ["Y", 0.9122, 0.4291, 0.1201], ["O", 0.0084, 0.219, 0.6872], ["O", 0.2478, 0.387, 0.0803], ["O", 0.9875, 0.7794, 0.8874], ["O", 0.5139, 0.9222, 0.6717], ["O", 0.4572, 0.3934, 0.2949], ["La", 0.3539, 0.2372, 0.3417], ["Y", 0.6836, 0.3597, 0.8927], ["La", 0.1305, 0.701, 0.7583], ["La", 0.3643, 0.5447, 0.7212], ["Y", 0.386, 0.7378, 0.3019], ["O", 0.416, 0.4005, 0.5773], ["O", 0.5293, 0.6342, 0.6451], ["O", 0.1872, 0.3525, 0.4141], ["O", 0.506, 0.7987, 0.1619], ["O", 0.2645, 0.8171, 0.87], ["O", 0.6719, 0.3654, 0.4218], ["O", 0.619, 0.1721, 0.2385], ["O", 0.6733, 0.9937, 0.089], ["La", 0.0134, 0.7321, 0.1788], ["La", 0.177, 0.1966, 0.0683], ["La", 0.1376, 0.7672, 0.4852], ["Y", 0.3711, 0.7537, 0.011], ["O", 0.5208, 0.4298, 0.8237], ["O", 0.2601, 0.3774, 0.7789], ["O", 0.2399, 0.9015, 0.6398], ["O", 0.0216, 0.3157, 0.9824], ["O", 0.0377, 0.5321, 0.8008], ["O", 0.7686, 0.4933, 0.0005], ["La", 0.3905, 0.9774, 0.5257], ["La", 0.1363, 0.3896, 0.6077], ["O", 0.7703, 0.4625, 0.7635], ["La", 0.8547, 0.5601, 0.4133], ["O", 0.122, 0.1755, 0.2589], ["Y", 0.8772, 0.8539, 0.7425], ["Y", 0.107, 0.9233, 0.9509], ["O", 0.0131, 0.464, 0.2763], ["O", 0.1791, 0.8476, 0.1047], ["O", 0.0123, 0.5691, 0.0441], ["O", 0.0583, 0.9615, 0.4747]]}, "run_times": ["r²SCAN and HSE06 on the channel's crystal in our DFT code (8 atoms): 279 s on 16 vCPUs (AMD EPYC).", "melt, quench and vibrations of the glass with PET-MAD, 6 runs (95 atoms): 1,310 to 1,797 s each on 4 vCPUs (AMD EPYC).", "r²SCAN relaxation of the glass in our DFT code, 6 runs (95 atoms): 314 to 618 s each on 16 vCPUs (AMD EPYC, Intel Xeon).", "levels of the glass in our DFT code, once with HSE06 and twice with dielectric-dependent PBE0, 6 runs (95 atoms): 247 to 301 s each on 16 vCPUs (AMD EPYC).", "melt and quench of the insulator on the channel with PET-MAD, 10 runs (230 atoms): 493 to 1,729 s each on 16 vCPUs (AMD EPYC, Intel Xeon).", "r²SCAN relaxation of the stack in our DFT code, 10 runs (230 atoms): 365 to 614 s each on 16 vCPUs (AMD EPYC, Intel Xeon)."]}